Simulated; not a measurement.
{"formula": "Ca2GaBr", "space_group": "P2_1/m", "property": "electric field gradients and quadrupole couplings", "method": {"name": "r²SCAN+rVV10", "program": "dft", "known_error": "In our tests on 74 crystals, 83 quadrupole couplings of various elements lay typically 10% from the measured ones, and within 25% four times in five, though small ones can be far off."}, "notes": ["The gradients are for atoms at rest. Vzz is the tensor's principal value of largest size. A coupling is the size of eQVzz/h, for the isotope's tabulated quadrupole moment Q (Stone, IAEA, INDC(NDS)-0833, 2021). A site's number counts its element's sites in the structure's order."], "caution": "Some of these results are doubtful; see the notes after them.", "values": {"sites": {"Ca1": {"Vzz_1e21_V_per_m2": -3.26, "asymmetry": 0.82, "isotope": "43Ca", "quadrupole_coupling_size_MHz": 3.21, "highest_NQR_line_MHz": 0.639}, "Ca2": {"Vzz_1e21_V_per_m2": 3.12, "asymmetry": 0.82, "isotope": "43Ca", "quadrupole_coupling_size_MHz": 3.07, "highest_NQR_line_MHz": 0.611}, "Ga": {"Vzz_1e21_V_per_m2": -5.23, "asymmetry": 0.3, "isotope": "69Ga", "quadrupole_coupling_size_MHz": 21.6, "highest_NQR_line_MHz": 11.0}, "Br": {"Vzz_1e21_V_per_m2": 0.63, "asymmetry": 0.91, "Vzz_axis": "along b", "isotope": "79Br", "quadrupole_coupling_size_MHz": 4.69, "highest_NQR_line_MHz": 2.65}}}, "structure": {"cell": {"a": 5.963, "b": 4.219, "c": 8.726, "beta": 101.65}, "sites": [["Ca", "2e", 0.17, 0.25, 0.1467], ["Ca", "2e", 0.3128, 0.25, 0.7032], ["Ga", "2e", 0.6332, 0.25, 0.0487], ["Br", "2e", 0.7766, 0.25, 0.5842]], "relaxed_in": "r²SCAN+rVV10", "starting_structure": "a guess, made by putting other elements into another crystal's structure, and relaxing or resizing it with learned potentials"}, "ground_state": {"method": "r²SCAN+rVV10", "program": "dft", "energy_above_hull_meV_per_atom": 0, "magnetic_order": "none"}, "notes_on_the_results": {"notes": ["By Löwdin's projections, Br's p orbital along the axis of Vzz holds 1.83 electrons, and the two across it 1.82 each on average. These counts move charge from anions to cations, so they compare only between sites with like neighbours, and to about 0.03 electron. In our tests an imbalance of under 0.2 electron followed the gradient poorly.", "At Ca1, Ca2 and Ga, a coarser mesh of k-points may change the gradient by up to a quarter, or by 0.04 × 10²¹ V/m² where it is small.", "Where the asymmetry is near 1, Vzz's sign and axis say little.", "The remaining notes are on the crystal's structure and ground state.", "The ground state's bands, in r²SCAN+rVV10, touch or overlap only slightly, and that functional can close a real gap."]}, "run_times": {"this_property": ["r²SCAN+rVV10 single point with electric field gradients, 2 runs (8 atoms): 17 s (1,820 k-points) and 24 s (864 k-points) on 16 vCPUs.", "r²SCAN+rVV10 single point (8 atoms, 420 k-points): 16 s on 16 vCPUs (Intel Xeon).", "Together these used 15 vCPU-minutes."]}}